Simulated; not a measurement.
{"formula": "NaSb", "space_group": "P2_1/c", "property": "relaxed structure and formation energy", "method": {"name": "r²SCAN+rVV10", "program": "our DFT code", "known_error": "On compounds with a large volume per atom in our tests, it missed measured formation enthalpies by 0.06 eV per atom and volumes by 1.7% on average. Its competing phases and elements may have used one too. Put on one zero, their energies agreed within 0.13 meV per atom in nine of ten, but about one magnetic run in fifty ended in another state."}, "notes": ["The values with spin–orbit coupling rest on a further run, with no atom moved. All the others leave it out.", "The hull is built from a list of measured and predicted phases of these elements, in the same method. Most of those were relaxed by a learned potential and then loosely by DFT, which in a few left the potential's cell as it was.", "A label such as Na1 counts that element's sites, in the structure's order.", "The formation energy is relative to bcc Na and rhombohedral Sb.", "Without spin–orbit coupling, a narrow gap in r²SCAN+rVV10 of a compound of Sb, Te, Hg or Tl can be too wide as well as too narrow."], "caution": "Some of these results are doubtful; see the notes after them.", "structure": {"cell": {"a": 6.731, "b": 6.299, "c": 12.37, "beta": 117.12}, "sites": [["Na", "4e", 0.23, 0.0999, 0.3263], ["Na", "4e", 0.233, 0.6625, 0.5404], ["Sb", "4e", 0.2911, 0.1617, 0.6036], ["Sb", "4e", 0.3049, 0.598, 0.2966]], "relaxed_in": "r²SCAN+rVV10", "before_relaxation": {"source": "a measured one from the Crystallography Open Database", "space_group": "P2_1/c", "cell": {"a": 6.8, "b": 6.34, "c": 12.48, "beta": 117.6}, "sites": [["Na", "4e", 0.2108, 0.1108, 0.3251], ["Na", "4e", 0.2179, 0.6725, 0.5409], ["Sb", "4e", 0.2932, 0.1599, 0.6051], ["Sb", "4e", 0.3076, 0.6006, 0.2954]]}}, "values": {"formation_energy_eV_per_atom": -0.437, "energy_above_hull_meV_per_atom": 0, "cohesive_energy_eV_per_atom": 2.4, "band_gap_eV": 0.69, "gap_is_direct": false, "least_direct_gap_eV": 0.88, "density_g_per_cm3": 4.12, "volume_Å3_per_atom": 29.17, "magnetic_order": "none", "formation_energy_with_spin_orbit_eV_per_atom": -0.439, "band_gap_with_spin_orbit_eV": 0.68, "least_direct_gap_with_spin_orbit_eV": 0.86, "dimensions_of_bonding": 3, "is_polar": false, "nearest_neighbours_Å": {"Sb–Sb": 2.85, "Na–Sb": 3.21}, "neighbours": {"Na1": "6 Sb at 3.21 to 3.36 Å and 3 Na (1 at 3.55, 1 at 3.82 and 1 at 3.91 Å)", "Na2": "6 Sb at 3.22 to 3.34 Å and 4 Na at 3.49 to 3.91 Å", "Sb1": "2 Sb at 2.85 and 2.86 Å (106° apart) and 6 Na at 3.22 to 3.36 Å", "Sb2": "2 Sb at 2.85 and 2.86 Å (109° apart) and 6 Na at 3.21 to 3.34 Å"}, "lowest_mixture_of_other_formulas": [{"formula": "Na5Sb4", "space_group": "C2/m", "share_of_atoms": 0.75, "formation_energy_eV_per_atom": -0.451, "structure_is_by_analogy": true}, {"formula": "NaSb2", "space_group": "C2/m", "share_of_atoms": 0.25, "formation_energy_eV_per_atom": -0.275, "structure_is_by_analogy": true}], "energy_above_that_mixture_meV_per_atom": -30}, "measured": ["Measured at an unlisted temperature: a = 6.800 Å, b = 6.340 Å, c = 12.480 Å and β = 117.60° (Wyckoff, Crystal Structures, volume 1, 1963; COD 9008950). The relaxed volume is 2.1% smaller. In the measured cell, the relaxed fractional coordinates put every atom within 0.15 Å of its measured place.", "The measured enthalpy of formation is −0.343 eV per atom, at 298 K, taken here to be of the form with space group P2_1/c (quoted by Villachica, thesis, 1966).", "The measured melting point is 738 K, by thermal analysis (quoted by Villachica, thesis, 1966).", "A measured enthalpy of formation is usually for about 298 K, and from the elements in their standard states. It includes zero-point motion and the heat that the compound and its elements take up from 0 K, which a calculated formation energy leaves out.", "Measured: band gap 0.8 eV (monoclinic, approximate).", "Measured: band gap 0.82 eV.", "Measured: density 4.03 g/cm³ (monoclinic, calculated from crystal structure).", "Measured: density 4.03 g/cm³ (monoclinic, calculated density).", "Measured: formation enthalpy -62.75 kJ/mol (298.15 K, National Bureau of Standards selected value).", "Measured: formation enthalpy -64 kJ/mol (298 K, thermochemical tables).", "Measured: formation enthalpy -66.2 kJ/mol (at 298 K).", "Measured: volume 29.80 Å³/atom (diffraction)."], "notes_on_the_results": {"notes": ["DFT reaches this structure both by itself and after a learned potential has taken the relaxation's first steps. No distortion of lower symmetry was looked for, except any that an order of spins or orbitals brings, so the crystal may be unstable against one.", "With a gap as narrow as this crystal's, r²SCAN+rVV10 can put the wrong valley lowest, as it does in Ge.", "Only estimates put some other structures of this formula higher, so one may still be lower. They rest partly on a stored DFT result in ABINIT's r²SCAN, shifted by a fit to the scale of our DFT code's r²SCAN+rVV10, and partly on a structure that a learned potential relaxed, and DFT didn't. The nearest are in space groups P2_12_12_1 and P4/mmm, and are estimated to lie about 30 and 30 meV per atom higher.", "The relaxed crystal is itself among the listed phases, one from the Materials Project, and the Materials Project or the COD lists a sample in its space group.", "No moments survive from a start with parallel spins.", "The band gap is indirect, from a point near k = (0.45, 0.39, 0.03) to a point near k = (0.26, 0, −0.06). The least direct gap lies at a point near k = (0.25, 0, 0.04). Here k is in the reciprocal axes of the conventional cell."]}, "run_times": {"relaxation_and_ground_state": ["Our DFT code, r²SCAN+rVV10 single point, 4 runs (16 atoms): from 22 s (18 k-points, spin-polarised) to 42 s (90 k-points) on 4 vCPUs (Intel Xeon), summing to 1.9 min.", "Our DFT code, r²SCAN+rVV10 relaxation, 2 runs (16 atoms): 31 s (48 k-points, 6 steps) and 32 s (18 k-points, 5 steps) on 4 vCPUs (Intel Xeon).", "Our DFT code, r²SCAN+rVV10 single point with band energies, 2 runs (16 atoms, 48 k-points): 13 s (bands at 119 k-points) and 15 s (bands at 65 k-points) on 16 vCPUs.", "Our DFT code, r²SCAN+rVV10 single point with band energies, 2 runs (16 atoms, 48 k-points): 22 s (bands at 10 k-points) and 30 s (bands at 49 k-points) on 4 vCPUs (Intel Xeon 6975P-C).", "Our DFT code, r²SCAN+rVV10+SOC single point with band energies (16 atoms, 36 k-points, bands at 16 k-points): 10 s on 16 vCPUs (AMD EPYC 9R45).", "Together these used 26 vCPU-minutes."]}}